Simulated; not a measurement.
{"formula": "VPd4Pt3", "space_group": "Pmmn", "property": "orbital make-up of the electronic states", "method": {"name": "r²SCAN, with Löwdin's projections of the states", "program": "our DFT code", "known_error": "In our tests on 61 crystals, our DFT code and VASP agreed within 0.05 eV on a centre and 1 point on a share nine times in ten, but another choice of orbitals often changes a share by 10 to 60% of itself, and typically moves a centre by 0.1 eV, or by 0.3 for an early metal's d and 0.7 for a metal's p."}, "notes": ["Our DFT code projects the states on free atoms' orbitals, made orthogonal by Löwdin's method, and our own script averages over energy, so counts and shares are approximate.", "A shell's centre is the mean energy of the middle 80% of its filled states, over all its element's atoms, and its marks are the means around their 10% and 90% points. Its count includes its share of the bonds, so a formally empty shell has one too.", "Energies are from the Fermi level, and states are counted down to −12 eV, or −17 for V 3d. A shell may have gaps between its marks, so its centre is a mean and needn't be a level. Weight in a distant band can pull a mark far out, and the centre too.", "Densities of states are of both spins, and are converged to about 5%, except beside narrow peaks and in dips. Those at the Fermi level are averaged over about 0.1 eV, so beside a steep edge they take in its tail.", "The rest of the states lies in shells that aren't named, such as most elements' outer s, or in no orbital, as between the atoms. Most metals' empty p shells aren't projected on, so their neighbours' counts and shares take in part of that weight.", "These states are calculated without spin–orbit coupling, which would split Pt 5d."], "caution": "The crystal's structure or ground state is in some doubt; see the notes after the results.", "values": {"filled_shells": {"V 3d": {"electrons_per_atom": 3.7, "centre_eV": -2.3, "lower_mark_eV": -5.5, "upper_mark_eV": -0.4}, "Pd 4d": {"electrons_per_atom": 9.3, "centre_eV": -2.78, "lower_mark_eV": -5.0, "upper_mark_eV": -0.7}, "Pt 5d": {"electrons_per_atom": 8.9, "centre_eV": -3.6, "lower_mark_eV": -5.9, "upper_mark_eV": -0.8}}, "states_at_the_fermi_level_per_eV_per_atom": 1.0, "mean_states_per_eV_per_atom_in_ranges_from_the_fermi_level": {"−1.5 to 0 eV": 1.29, "−0.3 to 0 eV": 1.09, "0 to 0.3 eV": 0.93, "0 to 1.5 eV": 0.78}, "shares_at_the_fermi_level_percent": {"Pd 4d": 45, "Pt 5d": 32, "V 3d": 14, "the rest": 10}, "states_at_the_fermi_level_per_eV_per_atom_of_its_element": {"V 3d": 1.12, "Pd 4d": 0.9, "Pt 5d": 0.84}}, "structure": {"origin_choice": 2, "cell": {"a": 3.885, "b": 7.819, "c": 7.787}, "sites": [["V", "2a", 0.25, 0.25, 0.1164], ["Pd", "2a", 0.25, 0.25, 0.6253], ["Pd", "2b", 0.25, 0.75, 0.6316], ["Pd", "4e", 0.25, 0.0013, 0.3707], ["Pt", "2b", 0.25, 0.75, 0.1181], ["Pt", "4e", 0.25, 0.5052, 0.877]], "relaxed_in": "r²SCAN", "starting_structure": "a calculated one from the Alexandria database"}, "ground_state": {"method": "r²SCAN", "program": "our DFT code", "energy_above_hull_meV_per_atom": 18, "magnetic_order": "antiferromagnetic"}, "notes_on_the_results": {"notes": ["Within 1.5 eV of the Fermi level the density of states, per eV and atom and averaged over about 0.1 eV, is highest (1.59) at −0.55 eV. Within 1.5 eV of the Fermi level it is lowest (0.67) at +0.90 eV.", "The remaining notes are on the crystal's structure and ground state.", "The crystal lies 18 meV per atom above another structure of this formula, one from Alexandria in space group Immm.", "DFT often gives a metal weak moments that the real one lacks, so this one's may not be real."]}, "run_times": {"this_property": ["Our DFT code, r²SCAN single point with density of states, 2 runs (32 atoms, 5×5×5 k-mesh, 9×9×9 k-mesh for the density of states, spin-polarised): 6.6 to 8.1 min each on 16 vCPUs (Intel Xeon)."]}}